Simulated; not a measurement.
{"formula": "CsSmZnTe3", "space_group": "Cmcm", "property": "lattice thermal conductivity", "of": {"temperature_K": 300}, "method": {"name": "the phonons' Boltzmann equation with three-phonon, four-phonon and isotope scattering, and wave-like tunnelling between branches, on forces from r²SCAN+rVV10", "program": "Our DFT code, phono3py 4.13 and FourPhonon 1.3, with our own scripts for the force constants", "known_error": "In our test of r²SCAN near 300 K on 44 crystals that are bonded in three dimensions, it lay typically 13% above single crystals' measured values and 50% above polycrystals', and one in ten was off by a factor of 2."}, "notes": ["The conductivity is a mean over directions, for the perfect lattice as it is at 0 K, whether or not that survives to this temperature.", "The force constants were fitted to the forces in 118 randomly displaced supercells, with Born charges found by perturbation theory in our DFT code with r²SCAN.", "The strongest bonds set the cubic forces' share, which says little of a loosely held atom.", "The carriers' medians are weighted by the heat that each mode carries, and that of the free path needn't be the product of the other two. These medians follow whichever modes still carry the heat, so more scattering can raise them.", "The carriers' speed along a direction is only its part that way, and the figures that name no direction are of the mean.", "Branches are counted from the lowest at each wavevector.", "The phonons' mesh has 750 wavevectors, and a listed mode's share of the heat is that of all its equivalent wavevectors together. The modes nearest Γ also stand for the longer waves that the mesh misses, so their shares, and those of the lowest frequencies, depend on the mesh.", "Tunnelling between branches is in the conductivity, and is left out of the shares of the heat and of the medians.", "The 4f levels of Sm, which scatter phonons and hold heat in a real crystal, are left out.", "An element's sites are numbered in the order in which the structure lists them.", "Wavevectors q are in the reciprocal axes of the conventional cell. After ≡ comes the shortest equivalent one.", "Our tests of these vibrations against measurement had no crystal with a partly filled 4f shell in the core.", "The values leave out spin–orbit coupling.", "The remaining notes are on the crystal's structure and ground state.", "Sm is calculated as trivalent, with its 4f electrons held in the core, so their moment and levels are left out. Its PAW file is pslibrary's, regenerated with an added f projector that was set by agreement with VASP.", "Sm's empty 4f level may really lie below the conduction band, and narrow the gap.", "The gap in r²SCAN+rVV10 is typically 20 to 30% too narrow, by our tests.", "With spin–orbit coupling a gap in r²SCAN+rVV10 is usually too narrow, so it needn't be nearer the real one than the gap without.", "The ground state's values with spin–orbit coupling are our DFT code's without it, plus the changes that VASP finds in r²SCAN, since our DFT code can't add it with our PAW files that hold 4f electrons in the core."], "caution": "The crystal's structure or ground state is in some doubt; see the notes after the results.", "structure": {"cell": {"a": 4.433, "b": 16.716, "c": 11.788}, "sites": [["Cs", "4c", 0, 0.2567, 0.25], ["Sm", "4a", 0, 0, 0], ["Zn", "4c", 0, 0.5404, 0.25], ["Te", "4c", 0, 0.9417, 0.25], ["Te", "8f", 0, 0.3749, 0.5609]], "relaxed_in": "r²SCAN+rVV10", "starting_structure": "a measured one from the Crystallography Open Database"}, "values": {"conductivity_W_per_m_K": 1.0, "conductivity_by_axis_W_per_m_K": {"a": 1.6, "b": 0.43, "c": 0.96}, "isotopically_pure_conductivity_W_per_m_K": 1.0, "conductivity_in_100_nm_grains_W_per_m_K": 0.83, "conductivity_by_axis_within_one_100_nm_grain_W_per_m_K": {"a": 1.3, "b": 0.34, "c": 0.84}, "frequency_below_which_heat_is_carried_in_100_nm_grains_cm-1": {"50%": 35, "90%": 93}, "percent_of_heat_by_the_lowest_three_branches_in_100_nm_grains": 47, "lattice_thermal_diffusivity_mm2_per_s": 0.91, "isochoric_heat_capacity_MJ_per_m3_K": 1.11, "heat_carriers": {"median_free_path_nm": 13, "median_speed_km_per_s": 1.3, "median_lifetime_ps": 10, "percent_of_heat_capacity_that_carries_half_the_heat": 2.7}, "heat_carriers_along_the_best_direction": {"median_speed_km_per_s": 1.2, "median_lifetime_ps": 11, "percent_of_heat_capacity_that_carries_half_the_heat": 1.6}, "heat_carriers_along_the_worst_direction": {"median_speed_km_per_s": 0.78, "median_lifetime_ps": 14, "percent_of_heat_capacity_that_carries_half_the_heat": 0.48}, "frequency_below_which_heat_is_carried_cm-1": {"50%": 33, "90%": 84}, "percent_of_heat_by_frequency_cm-1": {"0 to 20": 26, "20 to 40": 38, "40 to 60": 16, "60 to 80": 10, "80 to 100": 4, "100 to 120": 2, "120 to 140": 2, "over 140": 4}, "percent_of_heat_by_branch": {"1": 17, "2": 18, "3": 18, "4": 9, "5": 8, "6": 2, "7 to 36": 28}, "modes_that_carry_the_most_heat": [{"branch": 3, "at": "q = (1/15, 0, 0)", "equivalent_wavevectors": 2, "frequency_cm-1": 15, "speed_km_per_s": 3.0, "lifetime_ps": 78, "percent_of_heat": 3.7}, {"branch": 2, "at": "q = (1/15, 0, 1/5)", "equivalent_wavevectors": 4, "frequency_cm-1": 15, "speed_km_per_s": 1.8, "lifetime_ps": 51, "percent_of_heat": 1.6}, {"branch": 3, "at": "q = (1/15, 1/5, 0)", "equivalent_wavevectors": 4, "frequency_cm-1": 18, "speed_km_per_s": 2.8, "lifetime_ps": 21, "percent_of_heat": 1.4}, {"branch": 3, "at": "q = (0, 1/5, 0)", "equivalent_wavevectors": 2, "frequency_cm-1": 9, "speed_km_per_s": 2.2, "lifetime_ps": 69, "percent_of_heat": 1.2}, {"branch": 2, "at": "q = (1/15, 1/5, 1/5)", "equivalent_wavevectors": 8, "frequency_cm-1": 16, "speed_km_per_s": 1.7, "lifetime_ps": 24, "percent_of_heat": 1.1}, {"branch": 1, "at": "q = (1/15, 1/5, 0)", "equivalent_wavevectors": 4, "frequency_cm-1": 9, "speed_km_per_s": 1.4, "lifetime_ps": 65, "percent_of_heat": 1.1}, {"branch": 4, "at": "q = (2/15, 1/5, 1/5)", "equivalent_wavevectors": 8, "frequency_cm-1": 35, "speed_km_per_s": 2.4, "lifetime_ps": 15, "percent_of_heat": 1.1}, {"branch": 2, "at": "q = (1/15, 0, 0)", "equivalent_wavevectors": 2, "frequency_cm-1": 9, "speed_km_per_s": 1.7, "lifetime_ps": 68, "percent_of_heat": 1.1}], "heat_capacity_weighted_anharmonic_linewidth_percent_of_frequency": 2.6, "cubic_forces_at_classical_thermal_displacements_percent_of_harmonic": 22, "four_phonon_percent_of_heat_carrying_phonons_scattering": 12, "tunnelling_percent_of_conductivity": 8}, "ground_state": {"method": "r²SCAN+rVV10", "program": "our DFT code", "energy_above_hull_meV_per_atom": 0, "magnetic_order_without_4f_moments": "none"}, "notes_on_the_results": {"notes": ["The conductivity would be 14% higher without four-phonon scattering, and 2% lower in the relaxation-time approximation.", "Our own correction for the longest sound waves, which phono3py's mesh samples poorly, gives 7% of the conductivity.", "The grains' walls are taken to scatter every phonon. The conductivity in grains includes 0.09 W/(m K) of tunnelling, which was calculated again with the walls' scattering added to the modes' widths. The values by axis within one grain include tunnelling.", "Tunnelling isn't calculated again for the mean values without four-phonon scattering and with one isotope of each element, but is held at 0.09 W/(m K).", "By the fitted force constants, the lowest optical mode at Γ is 25 cm⁻¹, with 41% of its kinetic energy on Te (28% on Te2 and 13% on Te1), 30% on Sm and 29% on Cs; and the lowest mode of the waves that double the cell, at the zone-boundary point q = (1, 0, 0) ≡ (0, 1, 0), is 14 cm⁻¹, moving the atoms mostly along c, with 55% of its kinetic energy on Te (31% on Te2 and 23% on Te1) and 28% on Sm. Under 40 cm⁻¹ the fit can be off by tens of cm⁻¹, and can hide a weak instability. A mode can be low because its atoms are heavy, so these shares needn't show which atom is held most loosely.", "A separate calculation of its harmonic spectrum, by frozen waves, found no imaginary mode at its own wavevectors.", "The remaining notes are on the crystal's structure and ground state.", "The ground state's band edges weren't searched for again with spin–orbit coupling, so its gap with that may be too wide."]}, "run_times": {"this_property": ["Drawing of randomly displaced supercells: 1 s on 4 vCPUs (AMD EPYC).", "Our DFT code, r²SCAN+rVV10 single point, 122 runs: from 9 s (48 atoms, 4 k-points) to 54 s (60 atoms, 12 k-points) on 16 vCPUs, summing to 39 min.", "Our DFT code, r²SCAN DFPT permittivity and Born charges with their ground state (12 atoms, 48 k-points, 256-point k-mesh for the field's response in a reduced basis): 5.2 min on 16 vCPUs (AMD EPYC).", "phono3py and FourPhonon, phonon Boltzmann transport with three-phonon scattering and randomly sampled four-phonon processes, after a fit of force constants to given forces (12 atoms, 750 three-phonon q-points): 4.0 min on 16 vCPUs (AMD EPYC).", "Together these used 13 vCPU-hours."]}}